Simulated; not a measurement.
{"property": "binding of a point defect to a dislocation", "host": "SiC", "host_structure": "zinc-blende", "dislocation": "90° Shockley partial", "burgers_vector": "1/6⟨112⟩, 1.78 Å long", "line": "⟨110⟩", "glide_plane": "{111}", "core": "Si core", "form": "glide set, with the double-period reconstruction", "defect": "N in place of C", "series": ["Substitutes for C, and its vacancy, at the 90° Shockley partial (Si core; double period) in 3C-SiC, by defect", "N in place of C at the dislocations of 3C-SiC, by dislocation"], "definition": "The defect's energy in the perfect crystal less that at its best place found at the core, each over the same cell without it, so that a positive value means attraction. The defect is defined by the atoms added and removed, and may take any shape. The main value has the Fermi level at the middle of each method's own gap, and on each side the charge that HSE06 makes stable there, among those found. The cores' own bands keep their filling.", "cell": "A periodic cell of 576 atoms, 12.3 Å long along the line, has two straight dislocations of opposite sign, joined by a ribbon of intrinsic stacking fault. Each lies 15 Å from the nearest other, and the cell was strained to cancel its mean stress, except along the line. The two cores are chemically unlike. One dislocation takes the defect.", "method": "Plane-wave PAW DFT in our DFT code, at 0 K, with no vibrations or spin–orbit coupling. Every run has a cutoff of 330 eV (the middle of its fade, and below the program's default for many elements) and Gaussian smearing of 0.01 eV. r²SCAN relaxed the structures, at its own lattice. The values in HSE06 and a dielectric-dependent r²SCAN hybrid (15.3% exact exchange, which is 1/ε∞ in r²SCAN) are single points on those. Each supercell's energy follows our DFT code's search for lower electronic states, magnetic ones included. The reference is a perfect supercell of 576 atoms with the same length along the line. Forces are under 0.02 eV/Å, at the k-point (¼, ¼, ¼). Charged cells have Kumagai and Oba's correction, with r²SCAN's static permittivity (a mean of 9.8), and the two cells are aligned by the potential at the atoms farthest from the cores. A charge counts only where our own test finds its carriers bound to the defect, and not spread through the cell or along a core. A carrier that only a hybrid's own relaxation would trap is missed.", "search": "At the core the learned potential PET-MAD made 66 relaxations, from unlike sites and from random leaps. At each charge of the main search another learned potential relaxed 46 starts. DFT relaxed 17 structures: the lowest of those and some sites picked for their strain or bonding, and at other charges its own lowest and some with a bond opened. The perfect crystal was searched likewise, with 3 in DFT.", "known_errors": "This kind of calculation missed its small check against measurements. In Si, r²SCAN binds neutral O 44% and neutral B 90% more strongly than measured, and neutral Au 53% more weakly, though measurements average over sites. A weaker check of sites, mostly against images of nitride alloys, passed with 9 of 10: in eight cases in GaN, AlN and diamond (four from one experiment) r²SCAN puts the solute on the observed side of the core, as its size alone would, and in GaN it picks the dislocation that gathers more Al, but not the one that gathers more Mg. Binding energies in other hosts, and the charge levels, are unchecked. In 15 repeats, a cell with 1.8 times the atoms changed r²SCAN's binding by 0.025 eV (3%) on average, and by up to 0.08 eV (20%) for a charged dopant in GaAs. In 5, a longer line changed it by 0.016 eV (1%) on average. In 29 random cases, two searches from different seeds, one twice as wide and neither with exchanges of atoms, gave main values within 0.05 eV in 25. For a vacancy and an interstitial in SiC they differed by 0.6 and 0.7 eV (19 and 66%). In 6 cases the energy at some charge differed by over 0.1 eV, so the other charges and the levels are less sure. On 67 bindings in 14 semiconductors, r²SCAN in VASP differed by 0.024 eV (2%) on average, and at most by 0.18 eV (43%), for Cu in InP. That leaves out five in which VASP ended in another spin state, and those in which it gave no value. In 58 tests of r²SCAN, PBEsol and RPBE on small cells, these settings gave forces within 0.5% of those at 600 eV with the default cores.", "charge": {"at_the_core": 1, "in_the_perfect_crystal": 1}, "binding_energy_eV": {"r²SCAN": 0.36, "HSE06": 0.37, "dielectric-dependent r²SCAN hybrid": 0.38}, "agreement": "All find attraction. They span 0.02 eV, or 5% of their mean size.", "by_charge": {"+2": {"r²SCAN at the core": "4 Si at 1.87–1.88 Å, 1.0 μB, but not stable while the clean core is neutral, so the core itself may hold these carriers", "r²SCAN in the perfect crystal": "not calculated"}, "+1": {"r²SCAN at the core": "4 Si at 1.87–1.88 Å, 0.0 μB", "r²SCAN in the perfect crystal": "4 Si at 1.91 Å, 0.0 μB", "binding_eV": {"r²SCAN": 0.36, "HSE06": 0.37}}, "0": {"r²SCAN at the core": "leaves electrons in a band", "r²SCAN in the perfect crystal": "leaves electrons in a band"}, "−1": {"r²SCAN at the core": "leaves electrons in a band", "r²SCAN in the perfect crystal": "leaves electrons in a band"}}, "charge_levels": {"about": "Transitions between the charges that count, in eV above the perfect crystal's valence edge, so with no shallow, hydrogen-like ones. HSE06 has only the charges that r²SCAN makes stable in or near its gap, at the core or in the crystal. The core's are given only within the window in which the clean core stays neutral, as judged by the clean array's bands and by opening a bond to trap two carriers.", "r²SCAN": {"crystal's_gap": 1.72, "in_the_perfect_crystal": "none found", "window": [0.52, 1.72], "at_the_core": "none found", "binding_eV_with_the_Fermi_level_at_the_window's_ends": [0.36, 0.36]}, "HSE06": {"crystal's_gap": 2.23, "in_the_perfect_crystal": "none found", "window": [0.64, 2.23], "at_the_core": "none found", "binding_eV_with_the_Fermi_level_at_the_window's_ends": [0.37, 0.37]}}, "by_place": {"about": "r²SCAN's binding at each unlike place that it relaxed, with the charge +1 there and in the perfect crystal.", "columns": ["x from the core's middle (Å)", "y", "the clean site's volume (% over the crystal's)", "nearest atoms", "binding (eV)"], "rows": [[-2.9, 2.6, -3.9, "4 Si at 1.87–1.88 Å", 0.36], [-3.6, 0.0, -3.3, "4 Si at 1.86–1.96 Å", 0.32], [2.3, 2.6, -4.4, "4 Si at 1.85–1.90 Å", 0.31], [3.0, 0.0, -3.5, "4 Si at 1.86–1.96 Å", 0.3], [0.4, 0.0, 0.9, "4 Si at 1.84–1.95 Å", 0.01], [-8.4, -7.6, 0.3, "4 Si at 1.91–1.92 Å", -0.02, "between the dislocations"], [-2.2, -2.4, 11.9, "3 Si at 1.88–1.93 Å", -0.44]]}, "structures_in_r²SCAN": {"about": "Of the main states. Atoms are given in Å from the guest, with z along the line, and at the core y normal to {111}. The crystal's nearest neighbours are 1.89 Å apart. A Löwdin charge depends on its basis, and suits only a comparison of the two places.", "clean_core": {"period_ang": 6.16, "in_6.16_ang_of_line": {"rings_of_3_4_5_or_7_atoms": {"5": 4, "7": 8}, "atoms_without_their_four_usual_neighbours": {"Si bonded to 3 C and 1 Si": 4}}, "shortest_and_longest_bonds_ang": {"Si–C": [1.84, 2.04], "Si–Si": [2.34, 2.34]}, "least_and_greatest_bond_angle_deg": [94, 134]}, "at_the_core": {"ang_from_the_core's_middle": 3.9, "side": "the extra half-plane's (compressed)", "clean_site's_Voronoi_volume_percent_over_the_crystal's": -3.9, "clean_site's_neighbours": {"Si": 4}, "electron's_potential_energy_at_the_clean_site_over_the_far_atoms'_eV": 0.31, "nearest_atoms": "4 Si at 1.87–1.88 Å", "ang_off_its_site": 0.01, "host_atoms_that_moved_over_0.3_bonds": 0, "Lowdin_charge_e": -0.87, "moment_added_to_the_cell_muB": 0.0, "charge_correction_eV": 0.1, "atoms": ["N 0.00 0.00 0.00", "Si -0.85 0.55 -1.57", "Si 1.77 0.59 -0.06", "Si -0.86 0.56 1.57", "Si 0.20 -1.87 0.14", "C -2.55 -0.13 -1.52", "C -0.88 2.41 1.53", "C -2.56 -0.13 1.54", "C 2.60 -0.03 1.47", "C -0.87 2.40 -1.54", "C 1.74 2.43 -0.03", "C -0.49 -2.59 -1.45", "C 2.60 -0.05 -1.60", "C 0.05 -0.10 3.06", "C 0.05 -0.10 -3.07", "C -0.66 -2.62 1.60", "Si 2.29 -1.84 1.18"]}, "in_the_perfect_crystal": {"nearest_atoms": "4 Si at 1.91 Å", "ang_off_its_site": 0.0, "host_atoms_that_moved_over_0.3_bonds": 0, "Lowdin_charge_e": -0.86, "moment_added_to_the_cell_muB": 0.0, "charge_correction_eV": 0.1, "atoms": ["N 0.00 0.00 0.00", "Si 0.00 -1.91 0.00", "Si 1.80 0.64 0.00", "Si -0.90 0.64 1.56", "Si -0.90 0.64 -1.56", "C -0.88 2.50 -1.53", "C 0.88 -2.50 -1.53", "C 0.88 -2.50 1.53", "C -0.88 2.50 1.53", "C 2.65 0.00 1.53", "C -2.65 0.00 1.53", "C 2.65 0.00 -1.53", "C -2.65 0.00 -1.53", "C 1.76 2.50 0.00", "C -1.77 -2.50 0.00", "C 0.00 0.00 3.06", "C 0.00 0.00 -3.06"]}}, "run_times": ["r²SCAN relaxation of the host alone in the dipole's cell, with a search for lower electronic states, in our DFT code (576 atoms): 19 s on one H100.", "a search of a defect's sites and shapes, with the learned potential PET-MAD, 2 runs (576 atoms): 280 to 288 s each on 16 vCPUs (AMD EPYC).", "r²SCAN relaxation of the defect in the dipole's cell, with a search for lower electronic states, in our DFT code, 17 runs (576 atoms): 18 to 51 s each on one H100.", "relaxations with a learned potential, and not DFT, 7 runs (576 atoms): 4 to 9 s each on one shared H100.", "HSE06 single point of the defect in the dipole's cell, with a search for lower electronic states, in our DFT code, 2 runs (576 atoms): 30 to 33 s each on one H100.", "HSE06 single point of the host alone in the dipole's cell, with a search for lower electronic states, in our DFT code (576 atoms): 29 s on one H100.", "r²SCAN relaxation of carriers that the clean core traps, in the dipole's cell, with a search for lower electronic states, in our DFT code, 2 runs (576 atoms): 20 to 21 s each on one H100.", "HSE06 single point of carriers that the clean core traps, in the dipole's cell, with a search for lower electronic states, in our DFT code (576 atoms): 29 s on one H100.", "dielectric-dependent r²SCAN hybrid single point of the defect in the dipole's cell, with a search for lower electronic states, in our DFT code (576 atoms): 39 s on one H100.", "dielectric-dependent r²SCAN hybrid single point of the host alone in the dipole's cell, with a search for lower electronic states, in our DFT code (576 atoms): 43 s on one H100.", "r²SCAN relaxation of the host alone in the perfect supercell, with a search for lower electronic states, in our DFT code (576 atoms): 245 s on 16 vCPUs (AMD EPYC).", "r²SCAN relaxation of the defect in the perfect supercell, with a search for lower electronic states, in our DFT code, 3 runs (576 atoms): 257 to 796 s each on 16 vCPUs (AMD EPYC).", "HSE06 single point of the defect in the perfect supercell, with a search for lower electronic states, in our DFT code (576 atoms): 30 s on one H200.", "HSE06 single point of the host alone in the perfect supercell, with a search for lower electronic states, in our DFT code (576 atoms): 29 s on one H200.", "dielectric-dependent r²SCAN hybrid single point of the defect in the perfect supercell, with a search for lower electronic states, in our DFT code (576 atoms): 43 s on one H200.", "dielectric-dependent r²SCAN hybrid single point of the host alone in the perfect supercell, with a search for lower electronic states, in our DFT code (576 atoms): 36 s on one H200."]}